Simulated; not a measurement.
{"formula": "CaY3Mn4O12", "space_group": "Pm", "property": "electric field gradients and quadrupole couplings", "method": {"name": "r²SCAN+U (U = 1.7 eV on Mn)", "program": "dft", "known_error": "In our tests on 74 crystals, none a known magnet or with a U, 83 quadrupole couplings lay typically 10% from the measured ones, but small ones can be far off, and in four salts with nearly degenerate d orbitals Fe's Mössbauer splittings were mostly 1.6 to 3 times too large."}, "notes": ["The gradients are for atoms at rest. Vzz is the tensor's principal value of largest size. A coupling is the size of eQVzz/h, for the isotope's tabulated quadrupole moment Q (Stone, IAEA, INDC(NDS)-0833, 2021). A site's number counts its element's sites in the structure's order.", "The gradients are those of the magnetic state, whose order, uneven filling of the orbitals or slight distortion can give a site a gradient or an asymmetry that the structure's symmetry forbids. Where it makes a site's atoms differ, the largest is given. An NQR line leaves out the hyperfine field of that order, which would split it.", "The remaining notes are on the crystal's structure and ground state.", "r²SCAN+U can choose the wrong magnetic order, or give one to a crystal that really has none."], "caution": "Some of these results are doubtful; see the notes after them.", "values": {"sites": {"Ca": {"Vzz_1e21_V_per_m2": -2.36, "asymmetry": 0.11, "isotope": "43Ca", "quadrupole_coupling_size_MHz": 2.33, "highest_NQR_line_MHz": 0.498}, "Y1": {"Vzz_1e21_V_per_m2": -6.94, "asymmetry": 0.08}, "Y2": {"Vzz_1e21_V_per_m2": -5.47, "asymmetry": 0.31}, "Y3": {"Vzz_1e21_V_per_m2": -5.79, "asymmetry": 0.22}, "Mn1": {"Vzz_1e21_V_per_m2": -1.74, "asymmetry": 0.26, "Vzz_axis": "at 75° to its shortest bond (to O)", "isotope": "55Mn", "quadrupole_coupling_size_MHz": 13.9, "highest_NQR_line_MHz": 4.11}, "Mn2": {"Vzz_1e21_V_per_m2": -0.44, "asymmetry": 0.67, "Vzz_axis": "at 63° to its shortest bond (to O)", "isotope": "55Mn", "quadrupole_coupling_size_MHz": 3.52, "highest_NQR_line_MHz": 0.983}, "O1": {"Vzz_1e21_V_per_m2": 7.74, "asymmetry": 0.2, "isotope": "17O", "quadrupole_coupling_size_MHz": 4.79, "highest_NQR_line_MHz": 1.43}, "O2": {"Vzz_1e21_V_per_m2": 8.26, "asymmetry": 0.35, "isotope": "17O", "quadrupole_coupling_size_MHz": 5.11, "highest_NQR_line_MHz": 1.5}, "O3": {"Vzz_1e21_V_per_m2": 7.67, "asymmetry": 0.11, "isotope": "17O", "quadrupole_coupling_size_MHz": 4.75, "highest_NQR_line_MHz": 1.42}, "O4": {"Vzz_1e21_V_per_m2": 6.41, "asymmetry": 0.23, "isotope": "17O", "quadrupole_coupling_size_MHz": 3.97, "highest_NQR_line_MHz": 1.18}, "O5": {"Vzz_1e21_V_per_m2": 8.59, "asymmetry": 0.36, "isotope": "17O", "quadrupole_coupling_size_MHz": 5.32, "highest_NQR_line_MHz": 1.56}, "O6": {"Vzz_1e21_V_per_m2": 7.35, "asymmetry": 0.1, "isotope": "17O", "quadrupole_coupling_size_MHz": 4.55, "highest_NQR_line_MHz": 1.36}, "O7": {"Vzz_1e21_V_per_m2": 6.64, "asymmetry": 0.32, "isotope": "17O", "quadrupole_coupling_size_MHz": 4.11, "highest_NQR_line_MHz": 1.21}, "O8": {"Vzz_1e21_V_per_m2": 7.53, "asymmetry": 0.16, "isotope": "17O", "quadrupole_coupling_size_MHz": 4.66, "highest_NQR_line_MHz": 1.39}}}, "structure": {"cell": {"a": 5.276, "b": 7.477, "c": 5.611, "beta": 90.96}, "sites": [["Ca", "1a", 0.0016, 0, 0.0038], ["Y", "1a", 0.4719, 0, 0.5115], ["Y", "1b", 0.504, 0.5, 0.3708], ["Y", "1b", 0.9689, 0.5, 0.869], ["Mn", "2c", 0.4842, 0.2482, 0.9425], ["Mn", "2c", 0.9897, 0.2487, 0.4385], ["O", "1a", 0.577, 0, 0.9079], ["O", "1a", 0.8847, 0, 0.4125], ["O", "1b", 0.0901, 0.5, 0.4721], ["O", "1b", 0.3835, 0.5, 0.9726], ["O", "2c", 0.1892, 0.204, 0.7393], ["O", "2c", 0.289, 0.2043, 0.2601], ["O", "2c", 0.6969, 0.3028, 0.6297], ["O", "2c", 0.7862, 0.3066, 0.1388]], "relaxed_in": "r²SCAN+U (U = 1.7 eV on Mn)", "starting_structure": "a guess, made by putting other elements into another crystal's structure, and relaxing or resizing it with learned potentials"}, "ground_state": {"method": "r²SCAN+U", "program": "dft", "energy_above_hull_meV_per_atom": 2, "magnetic_order": "ferromagnetic", "kind_of_order_is_decided_in_this_method": false}, "notes_on_the_results": {"notes": ["At Mn2, a coarser mesh of k-points changes the gradient by 6%.", "By Löwdin's projections, Mn1's d orbitals hold 5.05 electrons, and dxy + dx²−y² − (dxz + dyz)/2 − dz² is −0.22, with z along the axis of Vzz; Mn2's d orbitals hold 5.02 electrons, and dxy + dx²−y² − (dxz + dyz)/2 − dz² is −0.01, with z along the axis of Vzz. These counts move charge from anions to cations, so they compare only between sites with like neighbours, and to about 0.03 electron. A positive imbalance makes Vzz more positive, but uneven p orbitals, which aren't counted, often outweigh it.", "At Ca, Y1, Y2, Y3, O1, O2, O3, O4, O5, O6, O7 and O8, a coarser mesh of k-points may change the gradient by up to a quarter, or by 0.04 × 10²¹ V/m² where it is small.", "The remaining notes are on the crystal's structure and ground state.", "The electrons with a U may settle in several states, and this is the lowest that a search found in this cell.", "The ground state's Fermi level lies about 1.4 eV above a gap of about 0.5 eV, with 3 electrons between them for every 20 atoms.", "The crystal comes out as a metal with its U, which suits insulators: a U favours moments, and an order of charges or orbitals that would open a gap can be missed."]}, "run_times": {"this_property": ["r²SCAN+U single point with electric field gradients, 2 runs (20 atoms, spin-polarised): 2.1 min (420 k-points) and 2.9 min (840 k-points) on 16 vCPUs (AMD EPYC).", "r²SCAN+U single point (20 atoms, 400 k-points, spin-polarised): 2.8 min on 16 vCPUs (AMD EPYC).", "Together these used 2.1 vCPU-hours."]}}